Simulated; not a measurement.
{"formula": "Hf2O(AsO4)2", "space_group": "C2/m", "property": "band gap under pressure", "method": {"name": "r²SCAN, from cells of slightly less and more volume with the shape and atoms relaxed, at 0 K", "program": "dft", "known_error": "In our tests of r²SCAN on nine mostly stiff crystals without moments, the gap's dE/d ln V was on average 1.0 eV from the measured one and its dE/dP 7 meV per GPa, though a soft crystal's error per GPa can be many times that."}, "notes": ["The slopes leave out spin–orbit coupling, which can change them.", "The remaining notes are on the crystal's structure and ground state.", "The gap in r²SCAN is typically 20 to 30% too narrow, by our tests."], "caution": "Some of these results are doubtful; see the notes after them.", "structure": {"cell": {"a": 13.953, "b": 6.828, "c": 10.357, "beta": 132.37}, "sites": [["Hf", "4i", 0.0448, 0, 0.3603], ["Hf", "4i", 0.1496, 0, 0.0937], ["As", "4i", 0.2513, 0, 0.8386], ["As", "4i", 0.3736, 0, 0.5437], ["O", "4i", 0.0421, 0, 0.1569], ["O", "4i", 0.1113, 0, 0.6242], ["O", "4i", 0.168, 0, 0.9058], ["O", "4i", 0.2446, 0, 0.5271], ["O", "4i", 0.3222, 0, 0.3429], ["O", "8j", 0.0363, 0.2998, 0.3498], ["O", "8j", 0.1588, 0.3012, 0.0952]], "relaxed_in": "r²SCAN", "starting_structure": "a guess, made by putting other elements into another crystal's structure, and relaxing or resizing it with learned potentials"}, "values": {"gap_slope_with_pressure_meV_per_GPa": null, "gap_slope_with_log_volume_eV": null, "least_direct_gap_slope_with_log_volume_eV": null, "hydrostatic_bulk_modulus_GPa": 65.5}, "ground_state": {"method": "r²SCAN", "program": "dft", "energy_above_hull_meV_per_atom": 0, "band_gap_eV": 5.06, "band_gap_with_spin_orbit_eV": 5.06, "magnetic_order": "none"}, "notes_on_the_results": {"notes": ["With 2% less and more volume (steps of 0.02 in ln V), and the shape and atoms relaxed, the pressure changes by +1.33 and −1.29 GPa, which is a bulk modulus of 65.5 GPa. Each 1% of volume changes a by 0.48%, b by 0.00% and c by 0.27%, and the angles too.", "The r²SCAN gap changes by +60 meV when squeezed and by −74 meV when stretched. Those make no single slope. The squeezed side alone gives a dE/d ln V of −3.00 eV and the stretched side −3.69, and neither counts as a result.", "The least direct gap changes by +66 meV when squeezed and by −79 meV when stretched. Those make no single slope. The squeezed side alone gives a dE/d ln V of −3.32 eV and the stretched side −3.97, and neither counts as a result."]}, "run_times": {"this_property": ["r²SCAN relaxation in a fixed cell, 7 runs (26 atoms, 108 k-points): from 18 s (1 step) to 42 s (7 steps) on 16 vCPUs, summing to 3.5 min.", "r²SCAN single point with band energies, 3 runs (26 atoms, 36 k-points): from 11 s (bands at 30 k-points) to 18 s (bands at 49 k-points) on 16 vCPUs, summing to 42 s.", "Together these used 67 vCPU-minutes."]}}